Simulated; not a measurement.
{"formula": "K2(OH)Br", "space_group": "P2_1/m", "property": "point defect", "of": {"defect": "Ba on K's site", "site": ["K", "2e", 0.2098, 0.25, 0.966]}, "method": {"name": "r²SCAN supercell at one k-point, searched from several starting structures in PBEsol, relaxed in VASP, given its energies by single points in our DFT code, corrected for its size, and set against HSE06's band edges", "program": "VASP 6.6.1 for the supercells' structures, with our DFT code for their energies, our DFT code for the band edges and the permittivity, and pydefect 0.10.1 for the correction", "known_error": "Twenty donors' levels were 0.15 eV from measured ones on average, but the seven deeper than 0.1 eV were 0.4 off and the worst 1.4; formation energies were 0.5 eV off for Schottky and Frenkel pairs, nearly all in halides, and a like calculation of neutral oxygen vacancies was 0.8 eV off. All those tests but the oxygen vacancies' had VASP's energies for the supercells, and not our DFT code's. The cells weren't relaxed again in our DFT code, which would usually change the energies only slightly."}, "notes": ["Charges from +1 to −1 were calculated, in a supercell of 50 atoms whose images lie 10.0 Å apart. There, at one mean-value k-point, away from Γ, VASP relaxed eleven defect structures with PBEsol, and then, with r²SCAN, the best at each charge that the defect held. A relaxation stops, often at its first step in the second functional, once it is predicted to gain under 4 meV more in the first or 8 meV in the second, and that gain is counted. One that runs out of steps may have up to 50 meV left. The size correction (after Kumagai and Oba) uses a static permittivity of 5.4 to 6.2 by axis. Of two sites it is on the one that is lowest at a charge of +1, by 0.27 eV in PBEsol. Its other charges were started only there, and on another site its levels may differ.", "The remaining notes are on the crystal's structure and ground state.", "The gap in r²SCAN is typically 20 to 30% too narrow, by our tests."], "caution": "Some of these results are doubtful; see the notes after them.", "values": {"host_band_gap_eV": 5.17, "stable_charges": [1, 0], "further_charges_may_be_stable": true, "transition_levels": [{"charges": "+1/0", "above_valence_band_eV": 4.99, "below_conduction_band_eV": 0.18, "kind": "shallow donor"}], "formation_energy_with_fermi_level_at_valence_band_top_eV": {"+1": -2.92, "0": 2.07}, "formation_energy_with_fermi_level_in_mid_gap_eV": -0.33, "growth_for_these_energies": {"favours_the_defect": "most", "chemical_potentials_from_elements_at_0_K_eV": {"Ba": -1.91, "K": 0.0}, "in_equilibrium_with": ["H₂ gas at 1000 K and 1 bar", "solid KOH from the Materials Project", "solid BaO from the Materials Project"]}}, "structure": {"cell": {"a": 6.71, "b": 4.248, "c": 8.47, "beta": 108.15}, "sites": [["K", "2e", 0.205, 0.25, 0.3818], ["K", "2e", 0.2098, 0.25, 0.966], ["O", "2e", 0.8135, 0.25, 0.8281], ["H", "2e", 0.6622, 0.25, 0.7887], ["Br", "2e", 0.6784, 0.25, 0.3]], "relaxed_in": "r²SCAN", "starting_structure": "a calculated one from the Materials Project"}, "ground_state": {"method": "r²SCAN", "program": "our DFT code", "energy_above_hull_meV_per_atom": 3, "magnetic_order": "none"}, "notes_on_the_results": {"notes": ["Aligned by the mean electrostatic potential, HSE06's valence-band top lies 0.74 eV below r²SCAN's, and its conduction-band bottom 0.17 eV above r²SCAN's, whose gap is 4.26 eV with the supercell's settings. Unless it is said below, a deep level stays put while those edges move, so its depth changes by that edge's shift.", "The formation energies and levels are from single points in our DFT code with r²SCAN, at the same k-point, on the structures that VASP relaxed: the perfect cell's and the defect's at a charge of +1. The elements' energies are our DFT code's too, as the chemical potentials are. The structures, the spins, the orbitals that decide which states count and the band masses are VASP's. So are r²SCAN's own gap and band edges above.", "The level (+1/0) is shallow: no deeper state of its electron was found by a search that began in PBEsol, and a hydrogen-like model with a calculated band mass of 0.43 free-electron masses binds it by roughly 0.18 eV.", "At a charge of +1, it has 3 O at 2.50 to 2.65 Å, 2 H at 2.95 Å and 3 Br at 3.35 to 3.43 Å, where K had 3 O at 2.55 to 2.78 Å, 2 H at 2.91 Å and 3 Br at 3.35 to 3.51 Å.", "These energies put the crystal 3 meV per atom above its competing phases of other formulas, which is within the functional's error, so it is taken as level with them, which narrows the chemical potentials' range or fixes them.", "At a charge of −1 the extra electrons spread widely from each of the search's usual starting structures that settled in PBEsol, whose conduction band lies too low. So four distorted starting structures were relaxed again at a k-point where that band lies 0.78 eV higher. None gave a settled structure with those electrons localised in the gap. A DX centre isn't ruled out.", "Br₂, H₂ and O₂ are taken as no richer than at 1000 K and 1 bar, and all else is at 0 K. With the Fermi level less than 2.92 eV above the valence-band top its energy is below zero, so it would form until it had pushed the Fermi level back.", "Only the nearest neighbours are listed, so longer bonds may be left out. HSE06 often makes so wide a gap too narrow, by a few tenths of an eV or, in the widest, by over 2 eV, so levels may lie further from one edge or both than is given, and one just inside the true gap may be missed. The edges' error also passes into the formation energies of charged states, and of those with a shallow or localised carrier."]}, "run_times": {"this_property": ["Our DFT code, r²SCAN single point (10 atoms, 36 k-points): 10 s on 4 vCPUs (Intel Xeon).", "Our DFT code, HSE06 single point with band energies (10 atoms, 30 k-points, bands at 3 k-points): 43 s on 16 vCPUs (Intel Xeon).", "Our DFT code, r²SCAN single point with band energies (10 atoms, 96 k-points, bands at 4 k-points): 13 s on 4 vCPUs (Intel Xeon).", "Our DFT code, r²SCAN DFPT Γ-point phonons, permittivity and Born charges with their ground state (10 atoms, 36 k-points, further k-points of its own for the field's response): 19 s on 16 vCPUs (AMD EPYC).", "pydefect, finite-size charge corrections, 10 runs: 1 to 3 s each on 4 vCPUs (AMD EPYC), summing to 20 s.", "Our DFT code, r²SCAN single point, 2 runs (50 atoms, 1 k-point): 16 s and 17 s (charged cell) on 4 vCPUs (Intel Xeon).", "Its runs, timed or not, include those on the perfect crystal, and any on an element, but not those behind its hull of competing phases."]}}